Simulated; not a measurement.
{"formula": "CdZnSe2", "space_group": "Cm", "property": "point defect", "of": {"defect": "Se on Zn's site", "site": ["Zn", "2a", 0.7485, 0, 0.2447]}, "method": {"name": "DD-RSH-CAM supercell at one k-point, with the atoms held where r²SCAN+rVV10 left them after a search in PBEsol, and corrected for its size", "program": "VASP 6.6.1, with our DFT code for the band gap and the permittivities, and pydefect 0.10.1 for the correction", "known_error": "This sort of defect wasn't checked systematically, but donors' levels deeper than 0.1 eV were 0.4 eV from measured ones on average, and anion vacancies' 0.2 eV."}, "notes": ["Charges from +4 to −2 were calculated, in a supercell of 48 atoms whose images lie 11.0 Å apart. There, at one mean-value k-point, away from Γ, VASP relaxed 28 defect structures with PBEsol, and then, with r²SCAN+rVV10, the best at each charge that the defect held. A relaxation stops, often at its first step in the second functional, once it is predicted to gain under 4 meV more in the first or 8 meV in the second, and that gain is counted. One that runs out of steps may have up to 50 meV left. The size correction (after Kumagai and Oba) uses a static permittivity of 9.7 to 9.8 by axis. Of two sites it is on the one that is lowest at a charge of +4, by 0.01 eV in PBEsol. Its other charges were started only there, and on another site its levels may differ.", "Only the nearest neighbours are listed, so longer bonds may be left out.", "The remaining notes are on the crystal's structure and ground state.", "The gap in r²SCAN+rVV10 is typically 20 to 30% too narrow, by our tests."], "values": {"host_band_gap_eV": 2.39, "stable_charges": [2, 1, 0, -2], "further_charges_may_be_stable": true, "transition_levels": [{"charges": "+2/+1", "above_valence_band_eV": 0.34, "below_conduction_band_eV": 2.05}, {"charges": "+1/0", "above_valence_band_eV": 0.78, "below_conduction_band_eV": 1.61}, {"charges": "0/-2", "above_valence_band_eV": 1.96, "below_conduction_band_eV": 0.43}]}, "structure": {"cell": {"a": 13.726, "b": 4.123, "c": 7.23, "beta": 99.62}, "sites": [["Cd", "2a", 0, 0, 0], ["Cd", "2a", 0.2438, 0, 0.7335], ["Zn", "2a", 0.4926, 0, 0.484], ["Zn", "2a", 0.7485, 0, 0.2447], ["Se", "2a", 0.1949, 0, 0.0709], ["Se", "2a", 0.4381, 0, 0.7878], ["Se", "2a", 0.6731, 0, 0.5285], ["Se", "2a", 0.9295, 0, 0.3179]], "relaxed_in": "r²SCAN+rVV10", "starting_structure": "a calculated one from the Alexandria database"}, "ground_state": {"method": "r²SCAN+rVV10", "program": "our DFT code", "energy_above_hull_meV_per_atom": 10, "magnetic_order": "none"}, "notes_on_the_results": {"notes": ["VASP then ran DD-RSH-CAM on five of the defect's structures and on the perfect cell, with the atoms held. Those are the states that were stable in r²SCAN or might become so, and the hybrid hasn't tested any other charge. The valence-band top is the perfect cell's highest level, moved by r²SCAN's step from its k-point to the true top, and the gap of 2.4 eV is DD-RSH-CAM's by our DFT code. DD-RSH-CAM's share of exact exchange falls from 100% at short range to 15% at long range, which is the inverse of the crystal's electronic permittivity, and is half way between at 0.4 Å.", "As the Fermi level rises through the gap, the defect's charge goes from +2 to +1, then 0, then −2. (+2/+1) lies 0.34 eV above the valence-band top and 2.05 eV below the conduction-band bottom. (+1/0) lies 0.78 eV above the valence-band top and 1.61 eV below the conduction-band bottom. (0/−2) lies 1.96 eV above the valence-band top and 0.43 eV below the conduction-band bottom. It takes more than one electron at once, but there the charge −1 lies 0.04 eV higher, so near that a negative U isn't shown.", "Counting from the valence-band top, the study from r²SCAN+rVV10's energies, in HSE06's gap of 1.8 eV, has (+2/+1) at 0.07 eV; (+1/0) at 0.53 eV; (0/−2) at 1.52 eV. That puts (+2/+1) 1.78 eV, (+1/0) 1.32 eV and (0/−2) 0.33 eV below HSE06's conduction-band bottom.", "At a charge of +2, it has 4 Se at 2.56 to 2.62 Å, where Zn had 4 Se at 2.46 Å. At a charge of +1, with one unpaired electron and 87% of the atoms' spin on two Se, it has 4 Se at 2.52 to 3.05 Å, where Zn had 4 Se at 2.46 Å, and lies 0.6 Å off the site. At a charge of 0, it has 3 Se at 2.53 to 2.57 Å, where Zn had 4 Se at 2.46 Å (of which 1 Se is now 3.32 Å away), and lies 0.9 Å off the site. At a charge of −2, it has 2 Se at 2.49 to 2.90 Å and 2 Cd at 2.72 Å, where Zn had 4 Se at 2.46 Å (of which 2 Se are now 3.44 Å away), and lies 1.7 Å off the site, and one Se atom has moved 1.4 Å away from the defect's site.", "The remaining notes are on the crystal's structure and ground state.", "Another structure of this formula, one built by analogy in space group I-42d, lies 5 meV per atom below the crystal."]}, "run_times": {"this_property": ["Our DFT code, r²SCAN DFPT permittivity and Born charges with their ground state (8 atoms, 128 k-points, 363-point k-mesh for the density and further k-points of its own for the field's response): 1.7 min on 16 vCPUs (AMD EPYC).", "Our DFT code, RPA@r²SCAN dielectric matrix at one q-point with its ground state (8 atoms, 4 k-points, 842 empty bands, 150 eV screening cutoff): 24 s on 16 vCPUs (AMD EPYC).", "Our DFT code, DD-RSH-CAM single point (8 atoms, 80 k-points): 2.6 min on 16 vCPUs (AMD EPYC).", "Our DFT code, r²SCAN single point, 2 runs (8 atoms): 9 s (48 k-points) and 24 s (200 k-points) on 4 vCPUs (AMD EPYC).", "Our DFT code, r²SCAN single point with band energies, 3 runs (8 atoms): from 8 s (48 k-points, bands at 5 k-points) to 26 s (48 k-points, bands at 108 k-points) on 4 vCPUs (AMD EPYC), summing to 51 s.", "Our DFT code, HSE06 single point (8 atoms, 80 k-points): 1.8 min on 16 vCPUs (AMD EPYC).", "Our DFT code, r²SCAN DFPT Γ-point phonons, permittivity and Born charges with their ground state (8 atoms, 128 k-points, 363-point k-mesh for the density and further k-points of its own for the field's response): 2.2 min on 16 vCPUs (AMD EPYC).", "pydefect, finite-size charge corrections, 30 runs: 2 to 4 s each on 4 vCPUs, summing to 70 s.", "Its runs, timed or not, include those on the perfect crystal, and the semilocal search for the defect's structures."]}}